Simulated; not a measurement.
{"formula": "NaZnSb", "space_group": "P4/nmm", "property": "electron–phonon coupling and superconductivity", "method": {"name": "An attempt at harmonic phonons and their coupling to the electrons by linear response in PBEsol, with spin–orbit coupling, and then at the isotropic Eliashberg equations, with an assumed μ* of 0.13, the conventional value (arXiv:cond-mat/9604124), which we take at the phonons' root mean square energy", "program": "dft"}, "notes": ["The second relaxation has no spin–orbit coupling.", "It's in PBEsol since we don't run r²SCAN's linear response with spin–orbit coupling.", "The remaining notes are on the crystal's structure and ground state.", "A real form can lie above another if it is made at high pressure or temperature. DFT can also misrank two forms, as r²SCAN puts rutile above anatase, and hcp Co above bcc."], "caution": "Some of these results are doubtful; see the notes after them.", "values": {"electron_phonon_coupling_lambda": null, "superconducting_temperature_K": null}, "structure": {"origin_choice": 2, "cell": {"a": 4.42, "c": 7.443}, "sites": [["Na", "2c", 0.25, 0.25, 0.3434], ["Zn", "2a", 0.75, 0.25, 0], ["Sb", "2c", 0.25, 0.25, 0.7778]], "relaxed_in": "r²SCAN", "starting_structure": "a measured one from the Crystallography Open Database"}, "ground_state": {"method": "r²SCAN", "program": "dft", "energy_above_hull_meV_per_atom": 9, "magnetic_order": "none"}, "notes_on_the_results": {"notes": ["No value is given. It is a semimetal or a poor metal, with a plasma energy of 1.5 eV in PBEsol, whose few carriers depend too much on the functional and the mesh.", "The run's numbers follow all the same. They may be far off.", "The DFT code relaxed the crystal again in PBEsol, where its volume is 1.8% smaller. Linear response gave its harmonic phonons and their coupling to the electrons, with spin–orbit coupling, on a mesh that stands for a supercell 11 Å wide. The electrons' smearing of 0.4 eV, with which the phonons were calculated, can hide a weak charge-density wave. For the sums over the Fermi surface, the phonons and their coupling were interpolated onto a much denser mesh.", "Coupling: λ = 0.61, with 0.11 states per eV per atom at PBEsol's Fermi level. The phonons that couple have a logarithmic mean of 4.1 meV and a root mean square of 7.5 meV, so λ⟨ω²⟩ = 35 meV². That product goes inversely as the mass of the atoms that move, so it weighs light atoms most, and compares the strength of scattering only between crystals of like masses. The highest phonon is 24.2 meV.", "Phonons under 3.9 meV give half of λ. Phonons this soft may be real, or too soft. In our test, r²SCAN gave Cd such phonons, and over twice its measured λ. By wavevector, the 3% of the zone that couples most strongly gives half. The three lowest of the 18 branches give 64%. By the atoms that move, Na gives 0.07, Zn gives 0.16 and Sb gives 0.38.", "Transition: the isotropic Eliashberg equations give 0.69 K with an assumed repulsion of μ* = 0.13 at the phonons' root mean square energy, 1.0 K with 0.10 and 0.45 K with 0.16. McMillan's formula gives 0.82 K, and Allen and Dynes's 0.85 K.", "The anisotropic equations, which let the gap vary over the Fermi surface as it can in a clean crystal, and follow the density of states away from the Fermi level, give 0.93 K. At a quarter of that temperature, the middle 90% of the states at the Fermi level have gaps of 0.073 to 0.184 meV, a spread of 90% of their mean. With a transition under 1 K, that spread is unsure, and isn't among the values.", "The coupling makes the electrons 1 + λ = 1.61 times as heavy, and with that their heat capacity over the temperature is γ = 1.27 mJ/(mol K²) per formula unit. The bands alone give a plasma energy of E = 1.5 eV and a Fermi speed of v = 0.43 × 10⁶ m/s, in the mean over directions. Without defects, the London penetration depth is then ħc√(1 + λ)/E = 167 nm. Mitrović's fit gives a superconducting gap of Δ = 0.106 meV for the isotropic transition, and so a coherence length of ħv/(πΔ(1 + λ)) = 524 nm.", "With an eighth of the points on the mesh for the Fermi surface, λ comes out 5% higher, and the transition within 0.1 K. The full mesh's density of states is within 3% of the converged one. The phonons' own mesh wasn't refined. At q = (0, 0, 0.5), q = (0.5, 0, 0.5) and q = (0.5, 0.5, 0.5) in the reciprocal axes of the cell that is given, where a distortion would double the primitive cell, the phonons are merely interpolated, so an instability there could be missed. Plainly interpolated, some phonons would be imaginary, and only their correction on a finer mesh of k-points makes them real, so λ is rougher than usual.", "The remaining notes are on the crystal's structure and ground state.", "The crystal lies 9 meV per atom above another structure of this formula, one built by analogy with a form of NaCdSb, in space group Pnma."], "on_the_method": {"known_error": "In our tests on 11 heavy superconductors it gave 0.4 to 3.4 times the measured transition temperatures, and typically 0.8 times. Those runs had passed the checks that this one failed."}}, "run_times": {"this_property": ["PBEsol single point, 2 runs (6 atoms): 5 s (75 k-points) and 12 s (640 k-points) on 4 vCPUs (Intel Xeon).", "PBEsol relaxation (6 atoms, 294 k-points, 6 steps): 14 s on 4 vCPUs (Intel Xeon).", "PBEsol+SOC DFPT electron–phonon coupling with its ground state, Boltzmann resistivity and Eliashberg equations (6 atoms, 216 k-points, 8-point q-mesh, 4,096-point fine k- and q-mesh): 6.3 h on 60 vCPUs (Intel Xeon).", "Together these used 376 vCPU-hours."]}}